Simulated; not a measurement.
{"formula": "CaMg3(CO3)4", "space_group": "R32", "property": "Raman spectrum", "method": {"name": "harmonic modes at Γ, from force constants, Born charges and Raman tensors by perturbation theory in r²SCAN, with Placzek's formula for a powder's areas at 532 nm and 300 K, off resonance", "program": "The DFT code, with our own scripts for the modes, their symmetries and their areas", "known_error": "In our tests on 40 insulators, half of 110 measured Raman lines were met within 1.4%, and nine in ten within 7%; the line of largest area was the one that is measured strongest in 8 of 10 crystals (whose spectra we took from memory), and no efficiency was set against a measured one."}, "notes": ["Strongest means of largest area. Widths aren't calculated, and a narrow line may stand taller.", "Only a few kinds of bond are examined in naming a mode's motion, so it may also stretch others.", "The remaining notes are on the crystal's structure and ground state.", "The gap in r²SCAN is typically 20 to 30% too narrow, by our tests."], "structure": {"cell": {"a": 9.507, "c": 7.773}, "sites": [["Ca", "3a", 0, 0, 0], ["Mg", "9d", 0.5438, 0, 0], ["C", "3b", 0, 0, 0.5], ["C", "9e", 0.4553, 0, 0.5], ["O", "9e", 0.5909, 0, 0.5], ["O", "9e", 0.8649, 0, 0.5], ["O", "18f", 0.0106, 0.2088, 0.1826]], "relaxed_in": "r²SCAN", "starting_structure": "a measured one from the Crystallography Open Database"}, "values": {"lines_allowed_by_symmetry": 26, "strongest_line_cm-1": 1130, "strongest_line_percent_of_area": 45, "strongest_line_efficiency_1e-9_per_cm_per_sr": 36, "total_efficiency_1e-9_per_cm_per_sr": 80, "lines": [{"frequency_cm-1": 115, "symmetry": "E", "area_percent_of_strongest": 7, "kinetic_energy_and_motion": "O 51%, Ca 41%"}, {"frequency_cm-1": 156, "symmetry": "E", "area_percent_of_strongest": 4, "kinetic_energy_and_motion": "O 64%, Mg 23%; shifts CO₃ groups"}, {"frequency_cm-1": 171, "symmetry": "A1", "area_percent_of_strongest": "<1", "kinetic_energy_and_motion": "O 59%, Mg 25%, C 16%; shifts CO₃ groups"}, {"frequency_cm-1": 185, "symmetry": "E", "area_percent_of_strongest": "<1", "kinetic_energy_and_motion": "O 69%; shifts CO₃ groups"}, {"frequency_cm-1": 233, "symmetry": "E", "area_percent_of_strongest": 6, "kinetic_energy_and_motion": "O 78%, Mg 18%; turns CO₃ groups"}, {"frequency_cm-1": 246, "symmetry": "E", "area_percent_of_strongest": 23, "kinetic_energy_and_motion": "O 68%, Ca 16%"}, {"frequency_cm-1": 276, "symmetry": "E", "area_percent_of_strongest": 15, "kinetic_energy_and_motion": "O 45%, Mg 43%"}, {"frequency_cm-1": 284, "symmetry": "E", "area_percent_of_strongest": 9, "kinetic_energy_and_motion": "O 81%"}, {"frequency_cm-1": 311, "symmetry": "A1", "area_percent_of_strongest": "<1", "kinetic_energy_and_motion": "O 61%, Mg 39%; turns CO₃ groups"}, {"frequency_cm-1": 321, "symmetry": "E", "area_percent_of_strongest": 20, "kinetic_energy_and_motion": "O 76%; turns CO₃ groups"}, {"frequency_cm-1": 366, "symmetry": "E", "area_percent_of_strongest": "<1", "kinetic_energy_and_motion": "O 53%, Mg 43%; stretches Mg–O"}, {"frequency_cm-1": 385, "symmetry": "E", "area_percent_of_strongest": 2, "kinetic_energy_and_motion": "Mg 51%, O 42%; stretches Mg–O"}, {"frequency_cm-1": 404, "symmetry": "E", "area_percent_of_strongest": 5, "kinetic_energy_and_motion": "Mg 55%, O 41%; stretches Mg–O"}, {"frequency_cm-1": 416, "symmetry": "A1", "area_percent_of_strongest": "<1", "kinetic_energy_and_motion": "O 61%, Mg 35%; stretches Mg–O"}, {"frequency_cm-1": 698, "symmetry": "E", "area_percent_of_strongest": 3, "kinetic_energy_and_motion": "O 92%; bends CO₃ groups"}, {"frequency_cm-1": 715, "symmetry": "A1", "area_percent_of_strongest": "<1", "kinetic_energy_and_motion": "O 92%; bends CO₃ groups"}, {"frequency_cm-1": 722, "symmetry": "E", "area_percent_of_strongest": 7, "kinetic_energy_and_motion": "O 91%; bends CO₃ groups"}, {"frequency_cm-1": 745, "symmetry": "E", "area_percent_of_strongest": 3, "kinetic_energy_and_motion": "O 90%; bends CO₃ groups"}, {"frequency_cm-1": 867, "symmetry": "E", "area_percent_of_strongest": 6, "kinetic_energy_and_motion": "C 76%, O 24%; bends CO₃ groups"}, {"frequency_cm-1": 1115, "symmetry": "A1", "area_percent_of_strongest": 1, "kinetic_energy_and_motion": "O 100%; stretches C–O symmetrically"}, {"frequency_cm-1": 1121, "symmetry": "E", "area_percent_of_strongest": "<1", "kinetic_energy_and_motion": "O 100%; stretches C–O symmetrically"}, {"frequency_cm-1": 1130, "symmetry": "A1", "area_percent_of_strongest": 100, "kinetic_energy_and_motion": "O 100%; stretches C–O symmetrically"}, {"frequency_cm-1": 1451, "symmetry": "E", "area_percent_of_strongest": "<1", "kinetic_energy_and_motion": "C 73%, O 27%; stretches C–O antisymmetrically"}, {"frequency_cm-1": 1474, "symmetry": "E", "area_percent_of_strongest": 5, "kinetic_energy_and_motion": "C 72%, O 28%; stretches C–O antisymmetrically"}, {"frequency_cm-1": 1488, "symmetry": "A1", "area_percent_of_strongest": "<1", "kinetic_energy_and_motion": "C 73%, O 27%; stretches C–O antisymmetrically"}, {"frequency_cm-1": 1512, "symmetry": "E", "area_percent_of_strongest": "<1", "kinetic_energy_and_motion": "C 73%, O 27%; stretches C–O antisymmetrically"}], "optical_modes_by_where_symmetry_allows_them": {"Raman": "7A1", "infrared": "12A2", "Raman and infrared": "19E"}, "mean_electronic_permittivity": 2.64}, "ground_state": {"method": "r²SCAN", "program": "dft", "energy_above_hull_meV_per_atom": 5, "magnetic_order": "none"}, "notes_on_the_results": {"notes": ["In the vibration at 1130 cm⁻¹, with the largest move of an atom taken as 0.1 Å, the first-order changes of length include +0.08 to +0.10 Å for C–O (1.28 to 1.29 Å long), −0.06 to −0.05 Å for Mg–O (2.03 to 2.10 Å long) and −0.02 Å for Ca–O (2.40 Å long).", "For the three strongest lines, the sites with at least 15% of the kinetic energy are: O3 (45%), O2 (32%) and O1 (23%) in the A1 line at 1130 cm⁻¹; O3 (44%), O1 (20%) and Ca (16%) in the E line at 246 cm⁻¹; O3 (43%) and O1 (26%) in the E line at 321 cm⁻¹. An element's sites are numbered in the structure's order.", "Polar modes are given at their transverse frequencies, with only the Raman area that is scattered within about 15 cm⁻¹ of those. Their longitudinal and oblique waves scatter at other frequencies, up to 1622 cm⁻¹, and are left out of the lines, the total and the shares.", "A separate calculation of its harmonic spectrum, by frozen waves, found no imaginary mode at its own wavevectors."]}, "run_times": {"this_property": ["r²SCAN DFPT Γ-point phonons, permittivity and Born charges with their ground state (20 atoms, 54 k-points, further k-points of its own for the field's response): 31 s on 16 vCPUs (AMD EPYC).", "r²SCAN DFPT Raman tensors and χ⁽²⁾ with their ground state (20 atoms, 3×3×3 k-mesh, further k-points of its own for the field's response): 45 s on 16 vCPUs (AMD EPYC).", "Together these used 20 vCPU-minutes."]}}